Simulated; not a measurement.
{"formula": "YVO4", "space_group": "I4_1/amd", "property": "the electronic and static permittivities, Born charges and optical vibrations at Γ", "method": {"name": "the dielectric response, starting from the crystal as relaxed in B3LYP", "program": "our DFT code", "run_in": "B3LYP", "as_run": ["Our DFT code calculated the response to a field and the vibrations at Γ by perturbation theory in B3LYP, for the relaxed crystal. The force constants come from a coarser k-mesh than usual, and are corrected by the change that r²SCAN shows between the two."], "by_quantity": ["birefringence: B3LYP, of the electrons alone, at long wavelengths; in size", "refractive index: B3LYP, of the electrons alone, at long wavelengths"], "in_general": "Perturbation theory gives the electronic permittivity and, except in most magnets, the Born charges. Where it can't take the ground state's functional, another stands in. Harmonic vibrations give the ions' part. Against measurements, r²SCAN's electronic permittivity was typically 5% off (HSE06's 2%), at worst 31% high or 66% low, and the top frequency 3%. Across 120 crystals, r²SCAN's static permittivity was typically 4% off below 20, and 21% above. Our DFT code gives the electrons' response and force constants. A repeat uses VASP. Our own scripts take slopes where runs give only forces or Berry phases, impose symmetry and sum rules, find the modes, and apply Gonze and Lee's formulas."}, "notes": ["Our DFT code calculated the response to a field and the vibrations at Γ by perturbation theory in B3LYP, for the relaxed crystal. The force constants come from a coarser k-mesh than usual, and are corrected by the change that r²SCAN shows between the two."], "structure": {"origin_choice": 2, "cell": {"a": 7.176, "c": 6.322}, "sites": [["Y", "4a", 0, 0.75, 0.125], ["V", "4b", 0, 0.25, 0.375], ["O", "16h", 0, 0.067, 0.2027]], "relaxed_in": "B3LYP", "starting_structure": "a measured one from the Crystallography Open Database"}, "values": {"electronic_permittivity": 3.74, "static_permittivity": 11.7, "refractive_index": 1.934, "birefringence": 0.178, "lowest_optical_vibration_at_Γ_in_cm⁻¹": 113, "highest_vibration_at_Γ_without_the_longitudinal_shift_in_cm⁻¹": 914, "highest_vibration_at_Γ_with_the_longitudinal_shift_in_cm⁻¹": 966}, "notes_on_the_results": {"notes": ["Electronic permittivity ε∞, with the ions held: 3.51 in the plane of a and b and 4.21 along c, with a mean of 3.74. Well below the gap and above the vibrations, the mean gives a refractive index of 1.934, and the birefringence is 0.178, with the higher index for a field along c.", "Born charges in e, as means over directions: Y +4.34 (principal values +4.09, +4.09 and +4.83), V +3.90 (principal values +3.46, +3.46 and +4.78), O −2.06 (principal values −3.90, −1.45 and −0.83).", "Static permittivity, with the ions free and the cell held: 9.63 in the plane of a and b and 15.9 along c, with a mean of 11.7. Of the 7.99 that the ions add to the mean, 3.37 comes from the vibration at 218 cm⁻¹ (kinetic energy 52% Y and 42% O), 2.45 from that at 193 cm⁻¹ (44% Y, 32% O and 24% V) and 0.96 from that at 780 cm⁻¹ (66% O and 34% V). The polar vibrations' mean frequency, weighted by what each adds and taken over inverse squares, is 231 cm⁻¹.", "Optical vibrations at Γ, without the longitudinal shift, run from 113 to 914 cm⁻¹, and number 33. The lowest one's kinetic energy is 100% O, and the highest one's 100% O. With the field that a long polar wave brings, the highest frequency in any direction is 966 cm⁻¹, and that vibration's kinetic energy is 66% O and 34% V."]}, "run_times": {"this_calculation": ["Our DFT code, B3LYP DFPT Γ-point phonons with their ground state (12 atoms, 45 k-points): 6.2 min on 16 vCPUs (AMD EPYC).", "Our DFT code, r²SCAN DFPT Γ-point phonons with their ground state, 2 runs (12 atoms): 36 s (45 k-points) and 42 s (4×4×4 k-mesh) on 16 vCPUs (AMD EPYC).", "Our DFT code, B3LYP single point (12 atoms, 3×3×3 k-mesh): 10 s on 16 vCPUs (Intel Xeon).", "Our DFT code, B3LYP DFPT permittivity and Born charges with their ground state (12 atoms, 3×3×3 k-mesh): 85 s on 16 vCPUs (Intel Xeon).", "Together these used 2.4 vCPU-hours."]}}